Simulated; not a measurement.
{"formula": "Mg2TeSe", "space_group": "P3m1", "property": "point defect", "of": {"defect": "F on Te's site"}, "method": {"name": "DD-RSH-CAM supercell at one k-point, with the atoms held where r²SCAN+rVV10 left them after a search in PBEsol, and corrected for its size", "program": "VASP 6.6.1, with our DFT code for the band gap and the permittivities, and pydefect 0.10.1 for the correction", "known_error": "Seventeen donors' levels were 0.19 eV from measured ones on average, but the six deeper than 0.1 eV were 0.4 off and the worst 1.7."}, "notes": ["Charges from +1 to −1 were calculated, in a supercell of 48 atoms whose images lie 11.3 Å apart. There, at one mean-value k-point, away from Γ, VASP relaxed eleven defect structures with PBEsol, and then, with r²SCAN+rVV10, the best at each charge that the defect held. A relaxation stops, often at its first step in the second functional, once it is predicted to gain under 4 meV more in the first or 8 meV in the second, and that gain is counted. One that runs out of steps may have up to 50 meV left. The size correction (after Kumagai and Oba) uses a static permittivity of 7.0 to 7.5 by axis.", "Only the nearest neighbours are listed, so longer bonds may be left out.", "The remaining notes are on the crystal's structure and ground state.", "The gap in r²SCAN+rVV10 is typically 20 to 30% too narrow, by our tests.", "With spin–orbit coupling a gap in r²SCAN+rVV10 is usually too narrow, so it needn't be nearer the real one than the gap without."], "caution": "Some of these results are doubtful; see the notes after them.", "values": {"host_band_gap_eV": 3.39, "stable_charges": null, "transition_levels": [{"charges": "+1/-1", "above_valence_band_eV": null, "below_conduction_band_eV": null}]}, "structure": {"cell": {"a": 4.38, "c": 7.116}, "sites": [["Mg", "1a", 0, 0, 0], ["Mg", "1b", "1/3", "2/3", 0.4598], ["Te", "1a", 0, 0, 0.6073], ["Se", "1b", "1/3", "2/3", 0.0989]], "relaxed_in": "r²SCAN+rVV10", "starting_structure": "a calculated one from the Alexandria database"}, "ground_state": {"method": "r²SCAN+rVV10", "program": "our DFT code", "energy_above_hull_meV_per_atom": 35, "magnetic_order": "none"}, "notes_on_the_results": {"notes": ["VASP then ran DD-RSH-CAM on two of the defect's structures and on the perfect cell, with the atoms held. Those are the states that were stable in r²SCAN or might become so, and the hybrid hasn't tested any other charge. The valence-band top is the perfect cell's highest level, moved by r²SCAN's step from its k-point to the true top, and the gap of 3.4 eV is DD-RSH-CAM's by our DFT code. These values leave out spin–orbit coupling, which narrows the ground state's gap by 0.26 eV. DD-RSH-CAM's share of exact exchange falls from 100% at short range to 21% at long range, which is the inverse of the crystal's electronic permittivity, and is half way between at 0.4 Å.", "As the Fermi level rises through the gap, the defect's charge seems to go from +1 to −1. (+1/−1) isn't settled: at a charge of 0, the search for a trapped electron found only one that has at most a quarter of its orbital on any one atom, and whose depth this method can't give. Whatever that state's energy, the charges +1 and −1 cross 2.79 eV above the valence-band top and 0.59 eV below the conduction-band bottom, so the donor level is at least that deep. The charge of −1 may not be stable at all, since the state at a charge of 0 may lie lower.", "Counting from the valence-band top, the study from r²SCAN+rVV10's energies, in HSE06's gap of 2.7 eV, has (+1/−1) unsettled at 2.37 eV.", "At a charge of +1, it has 3 Mg at 2.11 Å, where Te had 4 Mg at 2.74 to 2.79 Å (of which 1 Mg is now 4.85 Å away), and lies 0.9 Å off the site, and one Mg atom has moved 1.1 Å away from the defect's site. At a charge of −1, it has 2 Mg at 1.88 to 1.95 Å, where Te had 4 Mg at 2.74 to 2.79 Å (of which 2 Mg are now 3.21 to 3.27 Å away), and lies 1.2 Å off the site, and one Mg atom has moved 0.9 Å towards the defect's site.", "The remaining notes are on the crystal's structure and ground state.", "Another structure of this formula, one from Alexandria in space group I-42d, lies 12 meV per atom below the crystal."]}, "run_times": {"this_property": ["Our DFT code, r²SCAN DFPT permittivity and Born charges with their ground state (4 atoms, 144 k-points, further k-points of its own for the field's response): 37 s on 4 vCPUs (AMD EPYC).", "Our DFT code, RPA@r²SCAN dielectric matrix at one q-point with its ground state (4 atoms, 9 k-points, 1,061 empty bands, 150 eV screening cutoff): 17 s on 16 vCPUs (AMD EPYC).", "Our DFT code, DD-RSH-CAM single point (4 atoms, 108 k-points): 19 s on 16 vCPUs (Intel Xeon).", "Our DFT code, r²SCAN single point, 2 runs (4 atoms): 6 s (108 k-points) and 11 s (450 k-points) on 4 vCPUs (AMD EPYC).", "Our DFT code, r²SCAN single point with band energies, 2 runs (4 atoms, 108 k-points): 6 s (bands at 7 k-points) and 11 s (bands at 68 k-points) on 4 vCPUs (AMD EPYC).", "Our DFT code, HSE06 single point (4 atoms, 108 k-points): 12 s on 16 vCPUs (AMD EPYC).", "Our DFT code, r²SCAN single point with band energies (4 atoms, 196 k-points, bands at 4 k-points): 8 s on 4 vCPUs (Intel Xeon).", "Our DFT code, r²SCAN DFPT Γ-point phonons, permittivity and Born charges with their ground state (4 atoms, 144 k-points, further k-points of its own for the field's response): 42 s on 4 vCPUs (AMD EPYC).", "pydefect, finite-size charge corrections, 15 runs: 2 to 3 s each on 4 vCPUs, summing to 31 s.", "Its runs, timed or not, include those on the perfect crystal, and the semilocal search for the defect's structures."]}}